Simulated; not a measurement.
{"formula": "RuPtAl2", "space_group": "Fm-3m", "property": "orbital make-up of the electronic states", "method": {"name": "r²SCAN, with Löwdin's projections of the states", "program": "our DFT code", "known_error": "In our tests on 61 crystals, our DFT code and VASP agreed within 0.05 eV on a centre and 1 point on a share nine times in ten, but another choice of orbitals often changes a share by 10 to 60% of itself, and typically moves a centre by 0.1 eV, or by 0.3 for an early metal's d and 0.7 for a metal's p."}, "notes": ["Our DFT code projects the states on free atoms' orbitals, made orthogonal by Löwdin's method, and our own script averages over energy, so counts and shares are approximate.", "A shell's centre is the mean energy of the middle 80% of its filled states, over all its element's atoms, and its marks are the means around their 10% and 90% points. Its count includes its share of the bonds, so a formally empty shell has one too.", "Energies are from the Fermi level, and states are counted down to −12 eV, or −17 for Al 3p. A shell may have gaps between its marks, so its centre is a mean and needn't be a level. Weight in a distant band can pull a mark far out, and the centre too.", "Densities of states are of both spins, and are converged to about 5%, except beside narrow peaks and in dips. Those at the Fermi level are averaged over about 0.1 eV, so beside a steep edge they take in its tail.", "The rest of the states lies in shells that aren't named, such as most elements' outer s, or in no orbital, as between the atoms. Most metals' empty p shells aren't projected on, so their neighbours' counts and shares take in part of that weight.", "These states are calculated without spin–orbit coupling, which would split Pt 5d."], "values": {"filled_shells": {"Ru 4d": {"electrons_per_atom": 7.7, "centre_eV": -3.07, "lower_mark_eV": -6.4, "upper_mark_eV": -1.6}, "Pt 5d": {"electrons_per_atom": 9.0, "centre_eV": -5.29, "lower_mark_eV": -7.2, "upper_mark_eV": -2.9}, "Al 3p": {"electrons_per_atom": 2.1, "centre_eV": -5.34, "lower_mark_eV": -9.1, "upper_mark_eV": -2.0}}, "states_at_the_fermi_level_per_eV_per_atom": 0.26, "mean_states_per_eV_per_atom_in_ranges_from_the_fermi_level": {"−1.5 to 0 eV": 0.18, "−0.3 to 0 eV": 0.18, "0 to 0.3 eV": 0.36, "0 to 1.5 eV": 0.45}, "shares_at_the_fermi_level_percent": {"Ru 4d": 52, "Pt 5d": 20, "Al 3p": 20, "the rest": 8}, "states_at_the_fermi_level_per_eV_per_atom_of_its_element": {"Ru 4d": 0.53, "Pt 5d": 0.21, "Al 3p": 0.1}}, "structure": {"cell": {"a": 6.008}, "sites": [["Ru", "4a", 0, 0, 0], ["Pt", "4b", 0.5, 0.5, 0.5], ["Al", "8c", 0.25, 0.25, 0.25]], "relaxed_in": "r²SCAN", "starting_structure": "a calculated one from the Open Quantum Materials Database"}, "ground_state": {"method": "r²SCAN", "program": "our DFT code", "energy_above_hull_meV_per_atom": 36, "magnetic_order": "none"}, "notes_on_the_results": {"notes": ["Within 1.5 eV of the Fermi level the density of states, per eV and atom and averaged over about 0.1 eV, is highest (0.80) at +0.40 eV. It stays above half of that from +0.23 to +0.93 eV. Within 1.5 eV of the Fermi level it is lowest (0.10) at −0.40 eV.", "The remaining notes are on the crystal's structure and ground state.", "The crystal lies 36 meV per atom above another structure of this formula, one from OQMD in space group P4/mmm."]}, "run_times": {"this_property": ["Our DFT code, r²SCAN single point with density of states (4 atoms, 10×10×10 k-mesh, 19×19×19 k-mesh for the density of states): 6 s on 4 vCPUs (AMD EPYC)."]}}